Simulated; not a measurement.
{"formula": "Zn4GaSn", "space_group": "F-43m", "property": "Bader charges", "method": {"name": "r²SCAN, with Bader's analysis of the density", "program": "our DFT code", "known_error": "In our tests on over 100 crystals, our DFT code's and VASP's mean charges of an element differed by 0.01 e in the median, and by about 0.3 e at most, in perchlorates, where our DFT code's match a calculation with all the electrons."}, "notes": ["A Bader charge is not an oxidation state: in a salt it's usually smaller, and in an alloy it also counts how the atoms share the space.", "Our own script averages the atoms' charges, and gives any maximum of the density on a bond between two like atoms of a non-metal or metalloid to those atoms.", "Electrons between the atoms, as in an electride, count as an atom's unless the density has a maximum there.", "The values leave out spin–orbit coupling.", "The remaining notes are on the crystal's structure and ground state.", "r²SCAN puts grey tin, the reference for Sn, about 0.1 eV per atom too far below white tin, the metal (against the real difference in Mehl et al., arXiv:2010.07168). So a metal's formation energy can be about 0.1 eV too high for each Sn atom, as our fit to measured intermetallics also finds, with a wide scatter. That changes its energy above the hull only where elemental Sn is a competing phase."], "structure": {"cell": {"a": 7.478}, "sites": [["Zn", "16e", 0.6256, 0.6256, 0.6256], ["Ga", "4a", 0, 0, 0], ["Sn", "4c", 0.25, 0.25, 0.25]], "relaxed_in": "r²SCAN", "starting_structure": "a calculated one from the Alexandria database"}, "values": {"mean_charges_e": {"Zn": 0.0, "Ga": -0.03, "Sn": 0.04}, "mean_basin_volumes_Å3": {"Zn": 15.3, "Ga": 19.5, "Sn": 23.6}}, "ground_state": {"method": "r²SCAN", "program": "our DFT code", "energy_above_hull_meV_per_atom": 169, "magnetic_order": "none"}, "run_times": {"this_property": ["Our DFT code, r²SCAN single point with Bader charges (6 atoms, 1,024 k-points): 18 s on 4 vCPUs (Intel Xeon)."]}}